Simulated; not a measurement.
{"formula": "Tl2Ba2Ca3Cu4O12", "space_group": "I4/mmm", "property": "magnetic ground state among collinear orders", "method": {"name": "r²SCAN", "program": "dft", "known_error": "On oxides and halides that come out as metals without a U in our tests, it told rightly whether a magnet has a net moment or is an antiferromagnet in 25 of 44, and gave moments to 32 of 38 that have no magnetic order. Its competing phases and elements may have used any of our builds. Put on one zero, their energies agreed within 0.13 meV per atom in nine of ten, but about one magnetic run in fifty ended in another state."}, "notes": ["The moments are spins alone, and a site's is that within a sphere whose radius is about 0.4 of its atom's shortest bond.", "A label such as Cu1 counts that element's sites, in the structure's order.", "The values with spin–orbit coupling rest on a further run, with no atom moved and the spins started along c. All the others leave it out.", "r²SCAN binds monovalent Cu in oxides too weakly against divalent Cu and the metal, by about 0.1 eV for each Cu atom in our test against measurement. So it makes Cu₂O unstable against CuO and Cu, though the real one is stable.", "Without a U, r²SCAN can turn an insulating oxide or halide with moments into a metal.", "r²SCAN can give a metal moments that are too large, or that the real one lacks, and can choose the wrong order."], "caution": "Some of these results are doubtful; see the notes after them.", "structure": {"cell": {"a": 3.84, "c": 42.665}, "sites": [["Tl", "4e", 0, 0, 0.2766], ["Ba", "4e", 0, 0, 0.1563], ["Ca", "2a", 0, 0, 0], ["Ca", "4e", 0, 0, 0.0745], ["Cu", "4e", 0, 0, 0.3904], ["Cu", "4e", 0, 0, 0.4629], ["O", "4e", 0, 0, 0.2285], ["O", "4e", 0, 0, 0.3236], ["O", "8g", 0, 0.5, 0.037], ["O", "8g", 0, 0.5, 0.1105]], "relaxed_in": "r²SCAN", "starting_structure": "a calculated one from the Materials Project"}, "values": {"magnetic_order": "antiferromagnetic", "kind_of_order_is_decided_in_this_method": true, "net_moment_μB_per_formula_unit": 0.0, "site_moments_μB": {"Cu1": [0.45, -0.45], "Cu2": [0.44, -0.44]}, "with_spin_orbit": {"sizes_of_spin_moments_μB": {"Cu": 0.45}}, "without_it_on_the_same_k_points": {"sizes_of_spin_moments_μB": {"Cu": 0.45}}, "list_of_orders": [{"order": "the ground state's order (spins opposed in all of the Cu1–Cu2 pairs at 3.09 Å, all of the Cu2–Cu2 pairs at 3.17 Å, all of the Cu1–Cu1 pairs at 3.83 Å and all of the Cu2–Cu2 pairs at 3.83 Å)", "energy_meV_per_magnetic_atom": -25}, {"order": "spins opposed in all of the Cu1–Cu2 pairs at 3.09 Å, none of the Cu2–Cu2 pairs at 3.17 Å, all of the Cu1–Cu1 pairs at 3.83 Å and all of the Cu2–Cu2 pairs at 3.83 Å", "energy_meV_per_magnetic_atom": -24}, {"order": "spins opposed in none of the Cu1–Cu2 pairs at 3.09 Å, all of the Cu2–Cu2 pairs at 3.17 Å, all of the Cu1–Cu1 pairs at 3.83 Å and all of the Cu2–Cu2 pairs at 3.83 Å", "energy_meV_per_magnetic_atom": -22}, {"order": "no moments", "energy_meV_per_magnetic_atom": 0}]}, "ground_state": {"method": "r²SCAN", "program": "dft", "energy_above_hull_meV_per_atom": 5}, "notes_on_the_results": {"notes": ["By their coarse meshes of k-points, the list's energies can be several meV off.", "Learned potentials relaxed some other structures of this formula and put them higher, and DFT didn't calculate them, so one may still be lower.", "Spins are opposed in all of the Cu1–Cu2 pairs at 3.09 Å and in all of the Cu2–Cu2 pairs at 3.17 Å. The pairs that O bridges at over 140° are Cu–O–Cu at 3.84 Å (178 to 180°), all opposed.", "This is the lowest state found from 20 collinear starts. The list's distances and energies, per Cu, are from rougher runs with fewer k-points, on the structure relaxed from parallel spins. With the two compared states relaxed and with the full k-points, this state lies 33 meV per Cu below the state without moments. The list leaves out further states, from −21 up."]}}